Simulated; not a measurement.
{"formula": "Au2InAsSe4", "space_group": "P1", "property": "spin–orbit splittings at the band edges", "method": {"name": "r²SCAN with spin–orbit coupling", "program": "dft", "known_error": "In our tests on 11 semiconductors with no atom heavier than tellurium, r²SCAN's split-off energies were typically 5% under the measured ones (in Carrier and Wei, arXiv:cond-mat/0403409), while its gaps are usually too narrow, and its spin splittings have had only one test against measurement (Sakano et al., arXiv:1205.3005)."}, "notes": ["The bands, and so the gap, were made self-consistent with spin–orbit coupling, with no atom moved.", "Coordinates of k are in the reciprocal axes of the conventional cell."], "caution": "The crystal's structure or ground state is in some doubt; see the notes after the results.", "values": {"r²SCAN_gap_without_the_coupling_eV": 0.98, "r²SCAN_gap_with_the_coupling_eV": 0.88, "valence_top_at": "near k = (0.1, 0.41, 0.44)", "conduction_bottom_at": "near k = (−0.47, 0.13, 0.48)", "valence_spin_splitting_meV": 110, "conduction_spin_splitting_meV": 67}, "structure": {"cell": {"a": 6.412, "b": 6.325, "c": 6.739, "alpha": 61.45, "beta": 85.86, "gamma": 59.9}, "sites": [["Au", "1a", 0, 0, 0], ["Au", "1a", 0.079, 0.4827, 0.5788], ["In", "1a", 0.2827, 1.007, 0.5281], ["As", "1a", 0.5352, 0.4963, 0.2835], ["Se", "1a", 0.1782, 0.6728, 0.8487], ["Se", "1a", 0.5399, 0.1632, 0.6807], ["Se", "1a", 0.6528, 0.7783, 0.3449], ["Se", "1a", 0.9199, 0.3078, 0.1521]], "relaxed_in": "r²SCAN+rVV10", "starting_structure": "a calculated one from the Alexandria database"}, "ground_state": {"method": "r²SCAN+rVV10", "program": "dft", "energy_above_hull_meV_per_atom": 122, "magnetic_order": "none"}, "notes_on_the_results": {"notes": ["Without the coupling, neither edge is a threefold level that lies clear of the other bands, so no split-off energy is given.", "Spins at the valence edge: the band's two branches lie 105 meV apart. The edge lies 0.197 Å⁻¹ from the zone-boundary point k = (0, 0.5, 0.5), where time reversal makes them meet, and 61 meV higher than the band there. The mean of the two branches is higher at the edge too, and without the coupling the edge already lies 0.17 Å⁻¹ from that point. So it has been moved by something besides the splitting, and no linear coefficient describes it. Close to that point the band's branches part by 2αk, with α of 0.43 eV Å along [3 −1 1], 0.17 roughly along [1 −3 0], and 0.06 at right angles to both, which doesn't count as the edge's.", "Spins at the conduction edge: the band's two branches lie 67 meV apart. The edge lies 0.164 Å⁻¹ from the zone-boundary point k = (0.5, 0, −0.5), where time reversal makes them meet, and 42 meV lower than the band there. The mean of the two branches is lower at the edge too, and without the coupling the edge already lies 0.15 Å⁻¹ from that point. So it has been moved by something besides the splitting, and no linear coefficient describes it. Close to that point the band's branches part by 2αk, with α of 0.25 eV Å roughly along [0 3 −2] and 0.09 across it, which doesn't count as the edge's.", "The remaining notes are on the crystal's structure and ground state.", "The crystal's relaxation moved far from the starting structure.", "At its size, the gap in r²SCAN+rVV10 is typically 20 to 40% too narrow, by our tests, and can be under half the real one."]}, "run_times": {"this_property": ["r²SCAN single point (8 atoms, 48 k-points): 16 s on 4 vCPUs (Intel Xeon).", "r²SCAN single point (8 atoms, 210 k-points): 24 s on 16 vCPUs (Intel Xeon).", "r²SCAN single point with band energies, 2 runs (8 atoms, 5×5×5 k-mesh): 16 s (bands at 67 k-points) and 37 s (bands at 374 k-points) on 16 vCPUs (Intel Xeon).", "r²SCAN single point with band energies (8 atoms, 5×5×5 k-mesh, bands at 15 k-points): 39 s on 4 vCPUs (Intel Xeon).", "r²SCAN+SOC single point with band energies (8 atoms, 80 k-points, with a search for the band edges over many further k-points): 96 s on 16 vCPUs (Intel Xeon).", "Together these used 50 vCPU-minutes."]}}